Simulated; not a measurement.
{"material": "amorphous SiO₂/largely crystalline HfO₂ with an oxide layer of 75% Sn and 25% Ag", "family": "dipole layers between amorphous silica and largely crystalline hafnia", "design": {"dopant": "Sn", "codopant": "Ag", "share": 25}, "added_cations_1e14_per_cm2": {"Ag": 1.81, "Sn": 5.44}, "method": "Learned potentials made this structure. NEP89 quenched the two films, and PET-MAD relaxed them, and then, with every mass set to 25 u, melted the middle of the stack at 5000 K, held it at 3200 K for 4.5 ps, cooled it to 1400 K in 9 ps and then to 100 K, and relaxed it. r²SCAN at 500 eV (PAW, Γ point, dipole correction) then relaxed it for up to 12 steps, towards 0.12 eV/Å. Atoms tagged 0 stayed where the potentials put them, and those tagged 2 moved as one body. The undoped stacks' and crystalline oxides' values were calculated beforehand in the DFT code, with the same PAW files. A threshold shift is the vacuum step of a blank, which is the same stack with a layer of HfO₂, less this stack's.", "check_against_measurements": "This method missed its check: for six elements, differences between mean shifts were 0.32 V off, where 0.25 was allowed and predicting no change gives 0.44. That supports a large change's direction, and not its size. The other quantities are unchecked. No measured shift was compared for Ag. No measured shift was compared for Sn.", "limits": "There is no silicon channel, gate metal or fixed charge, and the layer was put at the interface by hand. The potentials have no explicit long-range electrostatics. PET-MAD's energies favour large dipoles more than r²SCAN's do, so it probably exaggerates differences between layers. The slab's free faces can set its gap. The melt's height is fixed by an assumed volume for each oxide, which the added thickness mostly repeats.", "note": "This is one small glass. Its step scatters from glass to glass by 0.6 to 1.2 V, depending on the layer, so only the mean of many is a prediction. A state's shares are as the DFT code divides it among the atoms, and another division would give other shares.", "zero_of_the_shifts": "The blank only adds HfO₂ to HfO₂, which should shift nothing, yet its vacuum step lies 0.26 ± 0.05 V from that of the stack with no layer, for an unknown cause. So the zero of these shifts is unsure by about that much, and those from the blank were mostly more negative than the measured ones. This layer's mean shift is negative from the blank and positive from the stack with no layer, so the calculation doesn't show which way it moves a threshold.", "threshold_shift_of_all_cells_V": {"mean": -0.268, "standard_error": 0.071, "cells": 116, "mean_from_the_stack_with_no_layer": 0.018}, "r2SCAN": {"vacuum_step_hafnia_less_silica_eV": -1.778, "slab_gap_eV": 1.691, "highest_filled_state_shares": {"O": 0.73, "Si": 0.04, "Hf": 0.0, "Sn": 0.0, "Ag": 0.23}, "lowest_empty_state_shares": {"O": 0.58, "Si": 0.03, "Hf": 0.07, "Sn": 0.29, "Ag": 0.03}, "threshold_shift_V": 0.724, "largest_force_left_eV_per_angstrom": 0.237, "dopants": {"Ag": {"effective_coordination_number": 2.08, "oxygen_bond_angstrom": 2.134, "share_of_its_oxygens_on_Si": 0.75, "share_of_its_oxygens_on_Hf": 0.25}, "Sn": {"effective_coordination_number": 5.29, "oxygen_bond_angstrom": 2.046, "share_of_its_oxygens_on_Si": 0.39, "share_of_its_oxygens_on_Hf": 0.52}}, "Si_O_Si_bridges": 41, "oxygens_on_one_Si": 14, "O_O_bonds": 0}, "structure_from_the_learned_potentials": {"cell_angstrom": [10.5, 10.5, 29.0], "elements": "O Si O O O Si Si Si Si O O Si O O Si O O Si O O O Si O O O O O Si Si Si O O O O O Si O Si O Si O O O Si Si O O O Si Si O O Si O Si O O O O O O Si O O Si O O O O O O Si Hf O O Hf O Hf O Hf O O Hf O Hf O O O O O Hf Hf Hf O O Hf O O O Hf O Hf O Hf O O O O Hf Hf Hf Hf O Hf O O O Hf O O O O O Hf O Hf O O O O Hf O O O O Hf O O O O O Hf O O O O O O Sn O O Sn O Sn Ag O Sn Sn Ag O O O Sn O O", "tags": "000101101000011110101101111000110100010111000001100111101000011001010111222211211122221111112221221122221111221112222112212122111112211121222211111111111111111111111", "positions_angstrom": [[9.705, 2.914, 5.224], [5.353, 4.503, 6.635], [2.316, 9.972, 5.749], [6.055, 3.921, 10.594], [0.91, 6.389, 7.565], [9.972, 6.464, 12.601], [7.476, 0.013, 15.173], [0.956, 6.766, 5.966], [1.486, 8.332, 11.147], [6.154, 0.969, 7.83], [7.594, 1.298, 5.662], [10.492, 2.656, 8.374], [0.578, 3.699, 7.279], [7.282, 9.293, 9.089], [4.938, 2.751, 10.837], [1.545, 7.331, 9.894], [1.511, 9.838, 10.456], [9.18, 1.547, 6.001], [5.148, 10.136, 10.071], [6.654, 5.392, 6.256], [1.048, 3.729, 11.588], [8.804, 1.048, 12.625], [1.204, 1.643, 8.752], [7.982, 0.114, 11.551], [2.19, 9.331, 14.868], [5.327, 2.097, 12.3], [9.48, 5.259, 11.586], [7.882, 5.614, 7.261], [3.874, 9.891, 6.286], [2.011, 6.292, 8.75], [0.139, 7.878, 12.018], [6.39, 6.465, 9.812], [5.508, 2.968, 6.118], [2.97, 5.828, 11.521], [10.183, 0.298, 5.651], [0.75, 9.684, 6.214], [4.953, 0.424, 5.583], [7.432, 7.663, 9.354], [9.308, 1.839, 7.599], [2.362, 4.453, 10.972], [9.677, 10.491, 9.699], [3.509, 3.365, 11.341], [0.666, 5.363, 5.142], [6.073, 1.426, 6.265], [3.725, 6.947, 6.448], [9.153, 5.271, 6.416], [5.13, 4.514, 8.256], [2.121, 4.797, 9.393], [9.962, 3.715, 11.251], [10.303, 4.247, 5.958], [4.221, 5.457, 5.99], [9.854, 3.361, 9.68], [0.727, 0.066, 9.196], [5.457, 4.101, 14.888], [6.31, 4.883, 9.328], [3.804, 10.355, 7.85], [9.157, 2.555, 12.086], [2.442, 7.147, 5.512], [4.506, 8.368, 6.211], [0.769, 9.697, 7.848], [0.193, 8.203, 5.748], [5.382, 5.718, 15.408], [4.754, 5.802, 16.924], [7.91, 7.113, 7.912], [4.909, 0.551, 8.799], [2.645, 8.294, 12.322], [7.689, 4.542, 8.482], [4.529, 2.014, 9.482], [3.37, 6.848, 8.044], [7.9, 1.09, 13.992], [8.517, 8.036, 10.563], [8.38, 9.698, 10.26], [0.942, 6.525, 23.419], [0.934, 2.523, 21.851], [0.942, 5.048, 22.035], [4.44, 1.271, 23.432], [5.86, 10.247, 15.181], [9.468, 10.266, 17.743], [2.691, 5.375, 23.851], [1.008, 2.533, 19.783], [10.243, 0.295, 12.932], [8.594, 8.393, 17.661], [6.189, 3.934, 22.325], [6.192, 0.123, 23.858], [0.938, 1.268, 23.431], [7.938, 10.302, 22.037], [3.095, 1.018, 16.926], [1.657, 6.604, 18.061], [2.483, 8.99, 20.125], [0.848, 9.068, 18.043], [5.664, 5.61, 18.863], [4.555, 2.442, 19.769], [7.94, 6.524, 23.422], [4.436, 7.772, 21.844], [0.94, 10.303, 22.03], [9.487, 4.752, 18.227], [2.688, 2.565, 23.806], [7.935, 2.525, 21.846], [0.157, 0.374, 16.035], [8.634, 7.137, 15.659], [6.192, 7.814, 23.799], [7.939, 1.273, 23.43], [4.441, 10.299, 22.042], [2.69, 3.933, 22.33], [9.667, 3.488, 20.167], [3.461, 9.027, 17.159], [2.594, 3.771, 20.132], [6.194, 3.927, 20.174], [6.19, 9.186, 22.327], [9.689, 9.189, 22.316], [3.877, 10.348, 15.472], [2.828, 4.827, 18.209], [0.207, 2.984, 15.114], [4.44, 6.519, 23.426], [2.684, 7.817, 23.796], [9.682, 2.569, 23.808], [7.936, 7.774, 21.837], [0.898, 7.702, 19.722], [9.897, 5.536, 16.32], [9.691, 5.38, 23.849], [4.439, 5.048, 22.036], [2.871, 1.265, 19.796], [9.69, 7.82, 23.786], [2.48, 10.248, 18.558], [4.436, 2.521, 21.846], [2.688, 9.185, 22.322], [2.446, 3.804, 16.354], [6.092, 1.278, 19.545], [9.746, 8.811, 20.148], [8.237, 3.206, 17.984], [8.208, 7.478, 19.478], [9.691, 0.125, 23.847], [6.19, 5.373, 23.85], [9.917, 6.245, 19.616], [0.832, 1.159, 18.258], [7.814, 2.278, 19.707], [2.685, 0.123, 23.85], [7.768, 5.836, 18.291], [7.939, 5.052, 22.034], [0.942, 7.774, 21.833], [6.187, 2.566, 23.8], [9.688, 3.936, 22.33], [3.393, 1.403, 14.344], [0.874, 3.85, 18.253], [2.77, 4.398, 13.782], [3.864, 5.986, 19.423], [6.894, 6.269, 15.593], [0.081, 8.018, 15.555], [1.86, 7.918, 16.519], [4.714, 6.625, 14.22], [6.275, 7.342, 19.683], [4.198, 3.064, 13.673], [8.436, 9.194, 14.881], [0.111, 9.664, 14.456], [4.111, 10.021, 11.892], [8.973, 0.752, 19.345], [2.93, 6.486, 13.36], [1.383, 2.033, 16.392], [6.904, 3.09, 16.269], [8.874, 6.762, 13.716], [4.497, 3.625, 18.223], [0.784, 5.882, 13.416], [1.07, 4.763, 15.111], [7.948, 0.549, 16.633], [2.327, 6.394, 15.363]]}, "structure_after_r2SCAN": {"cell_angstrom": [10.5, 10.5, 29.0], "elements": "O Si O O O Si Si Si Si O O Si O O Si O O Si O O O Si O O O O O Si Si Si O O O O O Si O Si O Si O O O Si Si O O O Si Si O O Si O Si O O O O O O Si O O Si O O O O O O Si Hf O O Hf O Hf O Hf O O Hf O Hf O O O O O Hf Hf Hf O O Hf O O O Hf O Hf O Hf O O O O Hf Hf Hf Hf O Hf O O O Hf O O O O O Hf O Hf O O O O Hf O O O O Hf O O O O O Hf O O O O O O Sn O O Sn O Sn Ag O Sn Sn Ag O O O Sn O O", "tags": "000101101000011110101101111000110100010111000001100111101000011001010111222211211122221111112221221122221111221112222112212122111112211121222211111111111111111111111", "positions_angstrom": [[9.705, 2.914, 5.224], [5.353, 4.503, 6.635], [2.316, 9.972, 5.749], [6.041, 3.909, 10.577], [0.91, 6.389, 7.565], [9.936, 6.563, 12.544], [7.557, 0.161, 15.039], [0.956, 6.766, 5.966], [1.412, 8.364, 11.087], [6.154, 0.969, 7.83], [7.594, 1.298, 5.662], [10.492, 2.656, 8.374], [0.578, 3.699, 7.279], [7.345, 9.305, 8.968], [4.94, 2.726, 10.839], [1.451, 7.283, 9.907], [1.508, 9.847, 10.406], [9.18, 1.547, 6.001], [5.327, 10.184, 10.052], [6.654, 5.392, 6.256], [1.048, 3.827, 11.546], [8.798, 1.18, 12.489], [1.204, 1.643, 8.752], [7.935, 0.256, 11.439], [2.235, 9.439, 14.662], [5.328, 2.132, 12.326], [9.48, 5.379, 11.489], [7.882, 5.614, 7.261], [3.874, 9.891, 6.286], [2.011, 6.292, 8.75], [0.073, 8.03, 12.007], [6.386, 6.482, 9.795], [5.508, 2.968, 6.118], [3.098, 5.825, 11.41], [10.183, 0.298, 5.651], [0.75, 9.684, 6.214], [4.953, 0.424, 5.583], [7.432, 7.69, 9.337], [9.308, 1.839, 7.599], [2.398, 4.466, 10.92], [9.674, 10.505, 9.683], [3.49, 3.333, 11.323], [0.666, 5.363, 5.142], [6.073, 1.426, 6.265], [3.725, 6.947, 6.448], [9.153, 5.271, 6.416], [5.13, 4.514, 8.256], [2.146, 4.786, 9.342], [9.968, 3.833, 11.19], [10.303, 4.247, 5.958], [4.221, 5.457, 5.99], [9.867, 3.427, 9.635], [0.711, 0.085, 9.174], [5.46, 4.244, 14.688], [6.307, 4.888, 9.326], [3.804, 10.355, 7.85], [9.129, 2.699, 12.004], [2.442, 7.147, 5.512], [4.506, 8.368, 6.211], [0.769, 9.697, 7.848], [0.193, 8.203, 5.748], [5.402, 5.863, 15.195], [4.755, 5.972, 16.698], [7.91, 7.113, 7.912], [4.909, 0.551, 8.799], [2.574, 8.265, 12.245], [7.689, 4.542, 8.482], [4.495, 1.982, 9.497], [3.37, 6.848, 8.044], [7.935, 1.25, 13.871], [8.42, 8.109, 10.614], [8.333, 9.758, 10.21], [1.042, 6.749, 23.15], [1.034, 2.747, 21.582], [1.042, 5.272, 21.766], [4.54, 1.495, 23.162], [5.938, 10.416, 15.051], [9.659, 10.53, 17.514], [2.792, 5.599, 23.582], [1.082, 2.73, 19.477], [10.236, 0.416, 12.748], [8.711, 8.67, 17.437], [6.29, 4.159, 22.056], [6.292, 0.347, 23.588], [1.038, 1.492, 23.162], [8.038, 10.526, 21.768], [3.387, 1.118, 16.75], [1.758, 6.817, 17.882], [2.58, 9.185, 19.876], [0.966, 9.28, 17.794], [5.773, 5.809, 18.597], [4.652, 2.62, 19.506], [8.04, 6.748, 23.152], [4.537, 7.996, 21.574], [1.04, 10.527, 21.76], [9.559, 4.963, 18.09], [2.789, 2.789, 23.536], [8.035, 2.749, 21.576], [0.275, 0.48, 15.732], [8.643, 7.265, 15.626], [6.293, 8.038, 23.53], [8.039, 1.497, 23.16], [4.541, 10.524, 21.773], [2.79, 4.157, 22.06], [9.739, 3.742, 19.922], [3.567, 9.125, 16.899], [2.713, 3.936, 19.866], [6.307, 4.132, 19.911], [6.29, 9.41, 22.058], [9.789, 9.413, 22.046], [3.972, 10.39, 15.293], [2.94, 5.016, 17.958], [0.273, 3.073, 14.914], [4.541, 6.743, 23.157], [2.784, 8.041, 23.527], [9.782, 2.793, 23.538], [8.036, 7.998, 21.567], [0.985, 7.929, 19.484], [9.968, 5.669, 16.156], [9.791, 5.604, 23.58], [4.539, 5.272, 21.767], [2.969, 1.446, 19.561], [9.79, 8.044, 23.517], [2.619, 10.439, 18.31], [4.537, 2.745, 21.577], [2.789, 9.41, 22.052], [2.497, 3.874, 16.189], [6.212, 1.453, 19.324], [9.845, 9.089, 19.872], [8.243, 3.483, 17.777], [8.3, 7.744, 19.228], [9.791, 0.349, 23.578], [6.29, 5.597, 23.58], [9.958, 6.504, 19.431], [1.042, 1.392, 17.886], [7.911, 2.481, 19.465], [2.786, 0.347, 23.581], [7.902, 6.177, 17.908], [8.04, 5.276, 21.765], [1.042, 7.998, 21.563], [6.287, 2.79, 23.531], [9.788, 4.161, 22.061], [3.168, 1.584, 14.337], [0.953, 4.173, 18.103], [2.74, 4.467, 13.664], [3.995, 6.15, 19.191], [6.897, 6.42, 15.398], [0.114, 8.11, 15.366], [1.911, 8.068, 16.292], [4.719, 6.769, 14.02], [6.378, 7.525, 19.44], [4.162, 3.148, 13.58], [8.47, 9.324, 14.716], [0.117, 9.699, 14.202], [4.184, 9.243, 11.363], [9.29, 1.128, 19.107], [2.928, 6.497, 13.239], [1.66, 2.043, 15.899], [7.07, 3.266, 15.938], [8.865, 6.839, 13.672], [4.617, 3.8, 17.966], [0.784, 5.978, 13.288], [1.05, 4.868, 15.008], [8.07, 0.741, 16.469], [2.352, 6.469, 15.239]]}, "run_times": ["melt and quench of 2 cells with the learned potential PET-MAD, 64 runs (165 atoms): 2,189 to 5,012 s each on 4 vCPUs (AMD EPYC, Intel Xeon).", "r²SCAN relaxation, 127 runs (165 atoms): 136 to 1,533 s each on 16 vCPUs (AMD EPYC, Intel Xeon).", "HSE06 single point, 4 runs (165 atoms): 758 to 1,166 s each on 16 vCPUs (Intel Xeon)."]}